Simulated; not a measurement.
{"formula": "CaBi6V4O20", "space_group": "P-1", "property": "point defect", "of": {"defect": "Bi on Ca's site"}, "method": {"name": "HSE06 supercell at one k-point, with the atoms held where r²SCAN left them after a search in PBEsol, and corrected for its size", "program": "VASP 6.6.1, with our DFT code for the band gap and the permittivities, and pydefect 0.10.1 for the correction"}, "notes": ["Charges from +3 to −1 were calculated, in a supercell of 93 atoms whose images lie 10.5 Å apart. There, at one mean-value k-point, away from Γ, VASP relaxed 17 defect structures with PBEsol, and then, with r²SCAN, the best at each charge that the defect held. A relaxation stops, often at its first step in the second functional, once it is predicted to gain under 4 meV more in the first or 8 meV in the second, and that gain is counted. One that runs out of steps may have up to 50 meV left. The size correction (after Kumagai and Oba) uses a static permittivity of 23 to 79 by axis.", "Only the nearest neighbours are listed, so longer bonds may be left out.", "In such a compound of Bi and V, HSE06's gap may be too wide as well as too narrow, and the levels' depths err with it.", "The remaining notes are on the crystal's structure and ground state.", "With spin–orbit coupling a gap in r²SCAN is usually too narrow, so it needn't be nearer the real one than the gap without."], "caution": "Some of these results are doubtful; see the notes after them.", "values": {"host_band_gap_eV": 3.98, "stable_charges": [1, 0], "further_charges_may_be_stable": true, "transition_levels": [{"charges": "+1/0", "above_valence_band_eV": 2.78, "below_conduction_band_eV": 1.2}]}, "structure": {"cell": {"a": 7.069, "b": 7.882, "c": 9.441, "alpha": 106.35, "beta": 94.35, "gamma": 112.91}, "sites": [["Ca", "1a", 0, 0, 0], ["Bi", "2i", 0.1975, 0.7113, 0.6714], ["Bi", "2i", 0.3491, 0.1334, 0.5214], ["Bi", "2i", 0.4205, 0.7896, 0.0699], ["V", "2i", 0.0553, 0.2704, 0.7635], ["V", "2i", 0.3363, 0.3845, 0.2543], ["O", "2i", 0.0611, 0.8052, 0.4214], ["O", "2i", 0.0961, 0.2243, 0.2652], ["O", "2i", 0.1181, 0.8355, 0.1341], ["O", "2i", 0.1653, 0.5232, 0.8351], ["O", "2i", 0.2462, 0.1882, 0.7595], ["O", "2i", 0.3366, 0.9094, 0.8939], ["O", "2i", 0.3449, 0.2925, 0.0697], ["O", "2i", 0.3565, 0.6188, 0.3082], ["O", "2i", 0.4488, 0.9651, 0.6286], ["O", "2i", 0.4675, 0.6226, 0.6332]], "relaxed_in": "r²SCAN", "starting_structure": "a calculated one from the Materials Cloud three-dimensional crystals database, as copied in the data set Massive Atomic Diversity"}, "ground_state": {"method": "r²SCAN", "program": "our DFT code", "energy_above_hull_meV_per_atom": 0, "magnetic_order": "none"}, "notes_on_the_results": {"notes": ["VASP then ran HSE06 on three of the defect's structures and on the perfect cell, with the atoms held. Those are the states that were stable in r²SCAN or might become so, and the hybrid hasn't tested any other charge. The valence-band top is the perfect cell's highest level, moved by r²SCAN's step from its k-point to the true top, and the gap of 4.0 eV is HSE06's by our DFT code. These values leave out spin–orbit coupling, which narrows the ground state's gap by 0.16 eV.", "As the Fermi level rises through the gap, the defect's charge goes from +1 to 0. (+1/0) lies 2.78 eV above the valence-band top and 1.20 eV below the conduction-band bottom. No negative state was found to be stable in the gap (but no starting structure put a second electron into the first one's distortion).", "Counting from the valence-band top, the study from r²SCAN's energies, in the same gap, has (+1/0) at 3.02 eV. That study's energy at a charge of 0 isn't plain r²SCAN's, whose self-interaction tends to spread a carrier. The trapped electron's energy is taken from its orbital, as calculated in the same structure without that carrier.", "At a charge of +1, it has 7 O at 2.32 to 2.65 Å, where Ca had 6 O at 2.36 to 2.49 Å, and lies 0.3 Å off the site. At a charge of 0, with one unpaired electron and 87% of the atoms' spin on one V, it has 6 O at 2.24 to 2.67 Å, where Ca had 6 O at 2.36 to 2.49 Å (of which 1 O is now 2.75 Å away).", "At a charge of 0, HSE06 leaves a force of 0.8 eV/Å, net of any in the perfect cell, on an atom, so that state might gain up to some tenths of an eV by relaxing. With self-interaction taken out, the study in r²SCAN traps an electron 0.96 eV from the conduction-band bottom, at a charge of 0. Methods can differ by half an eV or more on such a carrier, even on one structure.", "The remaining notes are on the crystal's structure and ground state.", "The ground state's band edges weren't searched for again with spin–orbit coupling, so its gap with that may be too wide.", "Without spin–orbit coupling, a wide gap in r²SCAN of an oxide of Bi is typically within about 10% of the measured edge of absorption."], "on_the_method": {"known_error": "This sort of defect wasn't checked systematically, but donors' levels deeper than 0.1 eV were 0.3 eV from measured ones on average, and anion vacancies' 0.5 eV."}}, "run_times": {"this_property": ["Our DFT code, r²SCAN single point (31 atoms, 24 k-points): 11 s on 16 vCPUs (AMD EPYC).", "Our DFT code, HSE06 single point with band energies (31 atoms, 18 k-points, bands at 4 k-points): 3.7 min on 16 vCPUs (AMD EPYC).", "Our DFT code, r²SCAN single point with band energies (31 atoms, 48 k-points, bands at 4 k-points): 14 s on 16 vCPUs (AMD EPYC).", "Our DFT code, r²SCAN DFPT Γ-point phonons, permittivity and Born charges with their ground state (31 atoms, 24 k-points, further k-points of its own for the field's response): 2.0 min on 16 vCPUs (AMD EPYC).", "Our DFT code, r²SCAN DFPT Γ-point phonons with their ground state (31 atoms, 100 k-points): 6.3 min on 16 vCPUs (AMD EPYC).", "pydefect, finite-size charge corrections, 25 runs: 2 to 6 s each on 4 vCPUs, summing to 67 s.", "Its runs, timed or not, include those on the perfect crystal, and the semilocal search for the defect's structures."]}}